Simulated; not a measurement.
{"formula": "CoN2Se2", "space_group": "C2/m", "property": "lattice thermal conductivity", "of": {"temperature_K": 300}, "method": {"name": "harmonic phonons by finite displacements in r²SCAN+rVV10", "program": "Our DFT code for the forces and phonopy 4.13 for the interpolation, with our own scripts for the force constants and sums", "known_error": "In our tests of r²SCAN, 11 of 136 crystals with a measured structure had an imaginary mode, and in 7 crystals whose lowest mode was at 20i to 73i cm⁻¹, VASP's lay within 9 cm⁻¹ of it."}, "notes": ["The electrons are smeared by 0.15 eV, which weakens any anomaly that comes from the Fermi surface.", "In a metal an imaginary mode can depend on the functional: in our test on a compound without moments, one of about 70i cm⁻¹ in r²SCAN was a real 75 in PBEsol.", "The k-points can move a metal's low modes far: in our tests a denser mesh raised one by half in one metal, and made a large imaginary one real in another.", "Wavevectors q are in the reciprocal axes of the conventional cell."], "caution": "Some of these results are doubtful; see the notes after them.", "structure": {"cell": {"a": 5.767, "b": 3.32, "c": 9.955, "beta": 93.82}, "sites": [["Co", "2a", 0, 0, 0], ["N", "4i", 0.0298, 0, 0.4489], ["Se", "4i", 0.3171, 0, 0.862]], "relaxed_in": "r²SCAN+rVV10", "starting_structure": "a calculated one from the Alexandria database"}, "values": {"conductivity_W_per_m_K": null}, "ground_state": {"method": "r²SCAN+rVV10", "program": "our DFT code", "energy_above_hull_meV_per_atom": 89, "magnetic_order": "none"}, "notes_on_the_results": {"notes": ["No conductivity was calculated, since the Boltzmann equation needs every phonon to be real.", "The imaginary modes weren't calculated again with more k-points, although too few can make one where the bands are steep.", "There are imaginary modes at 5 of the 6 wavevectors that were calculated. The lowest calculated mode is 101i cm⁻¹ at q = (1/2, 1/2, 0). It has 52% of its kinetic energy on Co and 47% on Se. Co moves furthest. So the crystal, as calculated, would distort at 0 K, unless zero-point motion prevents it. Heat can make such a structure stable, which harmonic phonons can't show."]}, "run_times": {"this_property": ["Our DFT code, r²SCAN+rVV10 single point, 49 runs: from 17 s to 87 s (both of those: 10 atoms, 576 k-points) on 16 vCPUs, summing to 36 min.", "phonopy, phonon spectrum and thermal properties from given force constants (5 atoms): 1 s on 4 vCPUs (AMD EPYC).", "phonopy, phonon density of states from given force constants (5 atoms): 1 s on 4 vCPUs (AMD EPYC).", "Together these used 9.7 vCPU-hours."]}}